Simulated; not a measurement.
{"formula": "Pb4Zr3TiO12", "space_group": "Pm", "property": "relaxed structure and formation energy", "method": {"name": "r²SCAN", "program": "dft", "known_error": "On oxides and halides in our tests, it missed measured formation enthalpies by 0.07 eV per atom and volumes by 1% on average. Its competing phases and elements may have used any of our builds. Put on one zero, their energies agreed within 0.13 meV per atom in nine of ten, but about one magnetic run in fifty ended in another state."}, "notes": ["A learned potential took the relaxation's first steps, and DFT finished it. No distortion of lower symmetry was looked for, except any that an order of spins or orbitals brings, so the crystal may be unstable against one.", "The values with spin–orbit coupling rest on a further run, with no atom moved. All the others leave it out. In our tests on four compounds of Pb, formation energies lay 0.12 eV per atom below measured enthalpies on average without the coupling, and 0.03 below with it.", "The hull is built from a list of measured and predicted phases of these elements, in the same method. Most of those were relaxed by a learned potential and then loosely by DFT, which in a few left the potential's cell as it was.", "In our tests the cohesive energies of 22 transition metals missed by 0.4 eV per atom on average, and a compound carries its elements' errors in proportion.", "Without spin–orbit coupling, which lowers free atoms of Tl, Pb, Bi and Po, the cohesive energy is too high.", "A label such as Pb1 counts that element's sites, in the structure's order.", "The formation energy is relative to fcc Pb, ω-Zr (lower in r²SCAN than its usual form), ω-Ti (lower in r²SCAN than its usual form) and O₂ molecules.", "The relaxed crystal is itself among the listed phases, one from the Materials Project.", "In a wide-gap oxide of Ti, V, Nb, Ta, Mo or W, the gap in r²SCAN is typically 0 to 15% below the measured edge of absorption, by our tests.", "With spin–orbit coupling a gap in r²SCAN is usually too narrow, so it needn't be nearer the real one than the gap without."], "caution": "Some of these results are doubtful; see the notes after them.", "values": {"formation_energy_eV_per_atom": -2.663, "energy_above_hull_meV_per_atom": 31, "cohesive_energy_eV_per_atom": 6.02, "band_gap_eV": 3.27, "density_g_per_cm3": 7.84, "volume_Å3_per_atom": 14.21, "magnetic_order": "none", "formation_energy_with_spin_orbit_eV_per_atom": -2.601, "band_gap_with_spin_orbit_eV": 3.06, "dimensions_of_bonding": 3, "is_polar": true, "nearest_neighbours_Å": {"Ti–O": 1.79, "Zr–O": 2.01, "Pb–O": 2.38}, "neighbours": {"Pb1": "5 O (3 at 2.40 and 2 at 2.95 Å) [distorted PbO₃ trigonal pyramid; 4 more O at 3.05 to 3.08 Å]", "Pb2": "7 O at 2.42 to 2.86 Å [2 more O at 3.12 Å]", "Pb3": "6 O at 2.38 to 2.94 Å [3 more O at 3.09 to 3.15 Å]", "Zr1 and Zr2": "6 O at 2.01 to 2.22 Å [ZrO₆ octahedron, uneven bonds, angles 78 to 101°]", "Ti": "6 O (5 at 1.79 to 2.05 and 1 at 2.44 Å) [TiO₆ octahedron, uneven bonds, angles 77 to 102°]", "O1": "2 Zr at 2.02 and 2.22 Å and 1 Pb at 2.40 Å", "O2": "2 Ti at 1.79 and 2.44 Å and 3 Pb (1 at 2.55 and 2 at 2.83 Å)", "O3, O4 and O6": "2 Zr at 2.01 to 2.22 Å and 2 Pb (1 at 2.40 to 2.51 and 1 at 2.83 to 2.95 Å)", "O5 and O7": "1 Ti at 1.91 to 2.05 Å, 1 Zr at 2.07 to 2.20 Å and 2 Pb (1 at 2.38 to 2.42 and 1 at 2.72 to 2.86 Å)"}, "shortest_distances_of_other_pairs_Å": {"Pb–Zr": 3.27, "Pb–Ti": 3.33, "Pb–Pb": 3.98}, "lowest_mixture_of_other_formulas": [{"formula": "ZrO2", "space_group": "P2_1/c", "share_of_atoms": 0.45, "formation_energy_eV_per_atom": -3.742, "structure_is_from": "the Materials Project"}, {"formula": "PbO", "space_group": "P4/nmm", "share_of_atoms": 0.3, "formation_energy_eV_per_atom": -1.248, "structure_is_from": "the Materials Project"}, {"formula": "PbTiO3", "space_group": "P4mm", "share_of_atoms": 0.25, "formation_energy_eV_per_atom": -2.544, "structure_is_from": "the Materials Project"}], "energy_above_that_mixture_meV_per_atom": 31}, "structure": {"cell": {"a": 4.212, "b": 11.591, "c": 5.823, "beta": 91.01}, "sites": [["Pb", "1a", 0, 0, 0], ["Pb", "1b", -0.0028, 0.5, -0.0048], ["Pb", "2c", 0.9923, 0.2619, 0.4875], ["Zr", "1a", 0.5539, 0, 0.4537], ["Zr", "2c", 0.552, 0.2543, 0.9497], ["Ti", "1b", 0.532, 0.5, 0.451], ["O", "1a", 0.0767, 0, 0.4091], ["O", "1b", 0.1089, 0.5, 0.4264], ["O", "2c", 0.0753, 0.2604, 0.916], ["O", "2c", 0.6038, 0.1205, 0.1707], ["O", "2c", 0.6057, 0.3793, 0.6688], ["O", "2c", 0.6053, 0.1352, 0.6739], ["O", "2c", 0.6121, 0.3836, 0.1927]], "relaxed_in": "r²SCAN", "before_relaxation": {"source": "a calculated one from the Materials Project", "space_group": "Pm", "cell": {"a": 4.25, "b": 11.728, "c": 5.937, "beta": 91.19}, "sites": [["Pb", "1a", 0, 0, 0], ["Pb", "1b", 0.0024, 0.5, 0.008], ["Pb", "2c", 0.9961, 0.2597, 0.4935], ["Zr", "1a", 0.5522, 0, 0.4509], ["Zr", "2c", 0.5519, 0.2543, 0.9489], ["Ti", "1b", 0.5294, 0.5, 0.4526], ["O", "1a", 0.0716, 0, 0.4059], ["O", "1b", 0.1039, 0.5, 0.4217], ["O", "2c", 0.0709, 0.2583, 0.9091], ["O", "2c", 0.596, 0.1205, 0.167], ["O", "2c", 0.5958, 0.3782, 0.6609], ["O", "2c", 0.5977, 0.1348, 0.6704], ["O", "2c", 0.6039, 0.3843, 0.1863]]}}, "notes_on_the_results": {"notes": ["Through its 5 O, Pb1 shares a face with 1 Zr, edges with 3 Zr, and corners with 4 Pb (Pb–O–Pb 102 to 103°) and 1 Zr. Through its 7 O, Pb2 shares faces with 2 Zr and 1 Ti, edges with 4 Pb and 1 Ti, and corners with 2 Zr and 1 Ti. Through its 6 O, Pb3 shares faces with 1 Zr and 1 Ti, edges with 2 Pb and 2 Zr, and corners with 3 Pb (Pb–O–Pb 102 to 155°), 1 Zr and 1 Ti. Through its 6 O, Zr1 shares a face with 1 Pb, edges with 3 Pb, and corners with 1 Pb and 6 Zr (Zr–O–Zr 164 to 166°). Through its 6 O, Zr2 shares faces with 2 Pb, edges with 2 Pb, and corners with 2 Pb, 4 Zr (Zr–O–Zr 164 to 169°) and 2 Ti. Through its 6 O, Ti shares faces with 3 Pb, an edge with 1 Pb, and corners with 3 Pb, 4 Zr and 2 Ti (Ti–O–Ti 172°).", "Another structure of this formula, one from the Materials Project in space group P1, lies 4 meV per atom above the crystal, which counts as a tie, and has nearly the same volume.", "No moments survive from a start with parallel spins.", "Whether the band gap is direct is left open, since the calculated cell is nearly 4 copies of a smaller one, whose bands it folds together."]}, "run_times": {"relaxation_and_ground_state": ["r²SCAN single point, 3 runs (20 atoms): from 16 s (24 k-points) to 1.8 min (140 k-points) on 4 vCPUs, summing to 2.8 min.", "r²SCAN relaxation (20 atoms, 40 k-points, 7 steps): 87 s on 4 vCPUs (Intel Xeon Platinum 8259CL).", "r²SCAN single point with band energies, 2 runs (20 atoms, 40 k-points): 16 s (bands at 53 k-points) and 19 s (bands at 100 k-points) on 16 vCPUs (AMD EPYC).", "r²SCAN single point with band energies (20 atoms, 40 k-points, bands at 10 k-points): 19 s on 4 vCPUs (AMD EPYC).", "r²SCAN+SOC single point with band energies, 2 runs (20 atoms, 24 k-points): 30 s (bands at 13 k-points) and 33 s (with a search for the band edges over many further k-points) on 16 vCPUs (AMD EPYC).", "Together these used 44 vCPU-minutes."]}}